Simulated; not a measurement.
{"formula": "CuAlTe2", "space_group": "Pm", "property": "refractive index and optical absorption", "method": {"name": "r²SCAN+rVV10 by independent particles, moved to HSE06's gap, without excitons, local fields, phonons or spin–orbit coupling", "program": "dft", "known_error": "In our tests on 54 crystals with direct gaps over 1.2 eV, it missed the refractive index measured below the gap by 3% on average, while Abbe numbers were about a quarter too high, and absorption near the edge was often only half the measured."}, "notes": ["Local fields would lower the index and the absorption most for light polarised perpendicular to its layers. In our tests on four layered semiconductors, that index less the one within the layers was 0.2 to 0.6 too high, so a large birefringence may be half the real one, and a small one many times too small or of the wrong sign. If p, d or f levels of Te form a band edge, spin–orbit coupling mixes them, which can brighten a weak or forbidden transition, though not one that parity forbids, and can shrink the spread between polarisations.", "The onsets share the error of HSE06's gap. In our tests on 80 compounds of Cu or Ag, HSE06 missed the measured gap by 0.35 eV on average, and was usually too narrow.", "The remaining notes are on the crystal's structure and ground state.", "r²SCAN+rVV10 puts Cu's and Ag's filled d levels too high, so such a compound's gap is typically 0.6 to 1.1 eV too narrow, and can close.", "With spin–orbit coupling a gap in r²SCAN+rVV10 is usually too narrow, so it needn't be nearer the real one than the gap without."], "caution": "Some of these results are doubtful; see the notes after them.", "values": {"refractive_index_at_long_wavelengths": 2.82, "electronic_permittivity": 7.95, "refractive_index_at_589_nm": 3.1, "refractive_index_at_589_nm_by_polarisation": {"at 36° from c": 3.03, "along b": 3.1, "at 35° from a": 3.17}, "birefringence_at_long_wavelengths": 0.111, "birefringence_at_589_nm": 0.14, "abbe_number": null, "onset_of_direct_absorption_at_1_per_μm_eV": 2.28, "onset_above_band_gap_eV": 0.76, "onset_of_direct_absorption_at_10_per_μm_eV": 3.24, "direct_absorption_at_589_nm_per_μm": 0.61, "efficiency_of_an_ideal_solar_cell_0.5_μm_thick_by_direct_absorption_percent": 14.8}, "measured": ["Measured on CuAlTe2 (chalcopyrite, I-42d): refractive index 3.3."], "structure": {"cell": {"a": 4.091, "b": 4.085, "c": 6.309, "beta": 90.81}, "sites": [["Cu", "1a", 0, 0, 0], ["Al", "1b", 0.4561, 0.5, 0.9987], ["Te", "1a", 0.4845, 0, 0.7301], ["Te", "1b", 0.9565, 0.5, 0.2677]], "relaxed_in": "r²SCAN+rVV10", "starting_structure": "a calculated one from the Alexandria database"}, "ground_state": {"method": "r²SCAN+rVV10", "program": "dft", "energy_above_hull_meV_per_atom": 55, "magnetic_order": "none"}, "notes_on_the_results": {"notes": ["Every transition is moved up by 0.44 eV, which makes the least direct gap 1.56 eV, as in HSE06. The band gap in HSE06 is 1.51 eV, and without phonons nothing is absorbed between the two.", "The transition across r²SCAN+rVV10's least direct gap, at Γ, is weak: its Kane energy 2|p|²/m is 0.14 eV, as a mean over polarisations. The first transition at that point whose mean Kane energy is 1 eV or more lies 1.35 eV higher.", "Direct absorption that is under 1 per μm, but can still matter in a thick piece, begins at the least direct gap of 1.56 eV.", "Some polarisation reaches 1 per μm at 2.10 eV, and at 2.36 eV all of them do, a spread of 0.27 eV. The first polarisation lies nearly perpendicular to the bc plane and the last at 13° from c, 84° apart.", "Up to 9 eV, the mean ε₂, smoothed, has peaks of 16 at 4.5 eV and 16 at 5.7 eV.", "Light of 589 nm lies above the direct gap, so the index there is the real part of a complex one, which we haven't tested and which can change fast with the wavelength. The mean index rises by 0.2275 from 656 to 486 nm, for an Abbe number of 9.2, which doesn't count, since the crystal absorbs at or near those wavelengths.", "Sunlight (AM1.5G) offers 28.5 mA/cm² above the band gap of 1.51 eV, of which a film 500 nm thick on a mirror, with no reflection at its front, absorbs 13.5. With only the radiative loss of a perfect absorber with that gap, a film's efficiency would be 14.8%.", "Spin–orbit coupling, which is left out, narrows the least direct gap by 0.21 eV, and may move the onsets by as much. The absorption at 589 nm could then be much stronger.", "The remaining notes are on the crystal's structure and ground state.", "The crystal lies 55 meV per atom above another structure of this formula, a measured one (COD 1542203) in space group I-42d."]}, "run_times": {"this_property": ["HSE06 single point with band energies (4 atoms, 168 k-points, bands at 4 k-points): 20 s on 16 vCPUs (AMD EPYC).", "r²SCAN+rVV10 single point with independent-particle optics, 2 runs (4 atoms, 150 k-points): 16 s (1 k-point for the optics, 7 empty bands) and 2.3 min (20 empty bands) on 4 vCPUs (AMD EPYC).", "Together these used 16 vCPU-minutes."]}}